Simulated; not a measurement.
{"formula": "Ba4Ag", "space_group": "Pm-3m", "property": "optical response and colour of a metal", "method": {"name": "r²SCAN", "program": "dft", "known_error": "In our tests on 21 metals, its reflectance near 633 nm missed the measured one by 4 percentage points in the median, but by 19 to 28 in copper, TiN and AuAl₂, and in an earlier test by 38 in VN."}, "notes": ["The spectrum is that of independent particles, without local fields or spin–orbit coupling. The free electrons' damping isn't calculated, but taken as 0.1 eV. The transitions between bands are smeared by 0.1 eV, and their lifetimes, which would smooth peaks and dips, are left out.", "A reflectance is a flat surface's at normal incidence, and the colour is that of its mirror reflection in daylight. They and ε are means over polarisations. The film is free-standing and has that mean ε, and the sunlight is AM1.5G. The sphere is far smaller than the wavelength, and a value for a range is a mean over photon energy. The dip is the lowest clear local minimum from 390 to 750 nm, and its place is only rough.", "r²SCAN puts the filled d bands of Ag too high, so any transitions from them begin too low, in a true metal by some tenths of an eV.", "The lowest plasmon is taken as the first energy at which ε₁ rises through zero with an ε₂ under 2, or under 5 if that zero is sharp. The strongest peak of energy loss can lie far higher.", "The remaining notes are on the crystal's structure and ground state.", "Another structure of this formula, one from Alexandria in space group I4/m, lies 23 meV per atom below the crystal."], "structure": {"cell": {"a": 6.663}, "sites": [["Ba", "1a", 0, 0, 0], ["Ba", "3c", 0, 0.5, 0.5], ["Ag", "1b", 0.5, 0.5, 0.5]], "relaxed_in": "r²SCAN", "starting_structure": "a calculated one from the Alexandria database"}, "values": {"unscreened_plasma_energy_of_free_electrons_eV": 1.99, "lowest_plasmon_eV": 5.04, "interband_onset_eV": null, "reflectance_percent": {"450 nm": 63, "550 nm": 52, "633 nm": 67, "650 nm": 69}, "permittivity_at_633_nm": {"ε1": -6.7, "ε2": 5.3}, "dip_in_reflectance": {"wavelength_nm": 550, "reflectance_percent": 52}, "interband_ε2": {"0.5 eV": 52, "0.75 eV": 25, "1 eV": 27, "1.25 eV": 21, "1.5 eV": 16, "2 eV": 5.1, "3 eV": 1.8, "5 eV": 1.5}, "plasmonic_quality_−ε1/ε2_at_633_nm": 1.3, "colour_CIELAB": {"L*": 80, "a*": 9, "b*": -5, "C*": 11}, "sunlight_absorbed_by_an_opaque_piece_percent": 39, "daylight_through_a_10_nm_film_percent": 56, "absorption_of_a_small_sphere_in_water_um2_per_um3": {"400 to 700 nm": 66, "700 to 1350 nm": 7.3}, "mean_interband_ε2_from_800_to_2500_nm": 26}, "ground_state": {"method": "r²SCAN", "program": "dft", "energy_above_hull_meV_per_atom": 37, "magnetic_order": "none"}, "notes_on_the_results": {"notes": ["The mean ε₁ first rises through zero at 0.26 eV, but with an ε₂ of 86 that is too damped to count as a plasmon. The lowest zero that is sharp, or has little loss, is the plasmon at 5.04 eV.", "Up to 8 eV, the mean ε₂ of the transitions between bands has local peaks of 2.8 at 3.8 eV, 2.3 at 5.6 eV and 0.92 at 6.9 eV. It is already over 1 at 0.3 eV, the lowest energy that is looked at, so no onset is given. A clear window, in which it stays under 1 just above the plasmon, is looked for only where the plasmon lies under 5 eV.", "Between 0.5 and 5 eV, a small sphere of it in water absorbs with its most prominent peak at 2.90 eV, where its cross-section for each volume is 146 μm² per μm³ and ε is −3.1 + 2.0i. The sphere's plasmon needs ε₁ near −3.5 and a small ε₂."]}, "run_times": {"this_property": ["r²SCAN single point with independent-particle optics (5 atoms, 256 k-points, 125 bands, k·p interpolation between the k-points): 23 s on 4 vCPUs (AMD EPYC)."]}}